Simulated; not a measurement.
{"formula": "K2Si2O5", "space_group": "Cc", "property": "relaxed structure and ground state", "method": {"name": "MS2", "program": "VASP 6.6.1", "in_general": "The crystal is relaxed with density functional theory in VASP, a plane-wave PAW code, using MS2, a meta-GGA functional, with spin. DFT starts from a learned potential's guess (PET-MAD or PET-OMat) where that lies near the starting structure, and from the starting structure too where the guess goes far. A few collinear magnetic orders are tried wherever a moment survives, and the relaxation keeps the starting symmetry unless such an order lowers it. All this is at 0 K, for perfectly ordered crystals, without zero-point energy, spin–orbit coupling, a Hubbard U or long-range dispersion forces. VASP gives the energies, forces and stresses, and our own optimiser moves the atoms and the cell, with the stress corrected for the finite cutoff. In our tests, runs on one structure settled in states up to 0.17 eV per atom apart, and volumes were up to 8% too small."}, "values": {"volume_Å3_per_atom": 15.34, "density_g_per_cm3": 2.58, "formation_energy_eV_per_atom": -2.558, "band_gap_eV": 4.84, "least_direct_gap_eV": 4.84, "magnetic_order": "none"}, "structure": {"cell": {"a": 16.482, "b": 11.251, "c": 9.964, "beta": 116.29}, "sites": [["K", "4a", 0, 0.0138, 0], ["K", "4a", 0.0248, 0.2354, 0.7615], ["K", "4a", 0.0624, 0.4765, 0.9424], ["K", "4a", 0.1614, 0.2237, 0.599], ["K", "4a", 0.3127, 0.2327, -0.0049], ["K", "4a", 0.3651, 0.241, 0.406], ["Si", "4a", 0.1067, 0.2702, 0.2135], ["Si", "4a", 0.2035, 0.0265, 0.351], ["Si", "4a", 0.2219, 0.4849, 0.8017], ["Si", "4a", 0.331, 0.0168, 0.6973], ["Si", "4a", 0.3431, 0.4815, 0.6427], ["Si", "4a", 0.4485, 0.2519, 0.801], ["O", "4a", 0.0436, 0.2973, 0.3016], ["O", "4a", 0.0485, 0.2414, 0.0435], ["O", "4a", 0.1227, 0.0582, 0.7589], ["O", "4a", 0.1627, 0.3814, 0.818], ["O", "4a", 0.1673, 0.3908, 0.236], ["O", "4a", 0.1825, 0.1706, 0.3185], ["O", "4a", 0.2399, 0.0142, 0.5343], ["O", "4a", 0.2578, 0.4402, 0.6776], ["O", "4a", 0.2936, 0.0048, 0.8257], ["O", "4a", 0.3096, 0.4791, 0.4596], ["O", "4a", 0.3677, 0.1549, 0.7084], ["O", "4a", 0.3838, 0.3964, 0.2182], ["O", "4a", 0.4026, 0.0834, 0.2219], ["O", "4a", 0.4174, 0.3713, 0.6938], ["O", "4a", 0.4662, 0.2744, 0.9671]], "relaxed_in": "MS2", "starting_structure": "a measured one from the Crystallography Open Database", "before_relaxation": {"space_group": "Cc", "cell": {"a": 16.322, "b": 11.243, "c": 9.919, "beta": 115.97}, "sites": [["K", "4a", 0, 0.0149, 0], ["K", "4a", 0.0161, 0.2396, 0.7638], ["K", "4a", 0.0547, 0.4792, 0.95], ["K", "4a", 0.1553, 0.2254, 0.6055], ["K", "4a", 0.3037, 0.2333, 0.0013], ["K", "4a", 0.3578, 0.2432, 0.4129], ["Si", "4a", 0.1009, 0.27, 0.2184], ["Si", "4a", 0.1951, 0.0246, 0.3571], ["Si", "4a", 0.2157, 0.486, 0.8062], ["Si", "4a", 0.3231, 0.0186, 0.7031], ["Si", "4a", 0.3374, 0.4822, 0.6475], ["Si", "4a", 0.4413, 0.2522, 0.8048], ["O", "4a", 0.0373, 0.2969, 0.3052], ["O", "4a", 0.0428, 0.2431, 0.0485], ["O", "4a", 0.1147, 0.0592, 0.7687], ["O", "4a", 0.1551, 0.384, 0.8209], ["O", "4a", 0.1637, 0.3885, 0.2445], ["O", "4a", 0.1739, 0.1672, 0.3204], ["O", "4a", 0.2318, 0.0157, 0.5409], ["O", "4a", 0.2513, 0.4411, 0.6821], ["O", "4a", 0.2847, 0.0087, 0.8315], ["O", "4a", 0.3049, 0.4824, 0.4651], ["O", "4a", 0.3608, 0.1557, 0.713], ["O", "4a", 0.3781, 0.3965, 0.2247], ["O", "4a", 0.3949, 0.0816, 0.2278], ["O", "4a", 0.411, 0.3718, 0.6987], ["O", "4a", 0.4587, 0.2742, 0.9705]]}}, "measured": ["Measured at 150 K: a = 16.322 Å, b = 11.243 Å, c = 9.919 Å and β = 115.97° (Acta Crystallographica B, 1998; COD 2003026). The relaxed volume is 1.2% larger. In the measured cell, the relaxed fractional coordinates put every atom within 0.15 Å of its measured place."], "notes_on_the_results": {"notes": ["Relaxed K₂Si₂O₅: space group Cc, 54 atoms in the primitive cell, 15.34 Å³ per atom, 2.58 g/cm³", "Neighbours: K1 has 7 O at 2.60 to 3.17 Å [3 more O at 3.71 to 3.80 Å]. K2 has 6 O at 2.57 to 2.77 Å [KO₆ octahedron, angles 82 to 103°]. K3 has 6 O at 2.66 to 3.17 Å and 1 K at 3.16 Å [2 more O at 3.55 to 3.62 Å]. K4 has 8 O at 2.70 to 3.17 Å [1 more O at 3.40 Å]. K5 has 7 O at 2.68 to 3.26 Å [2 more O at 3.47 to 3.56 Å]. K6 has 9 O at 2.68 to 3.38 Å [2 more O at 3.76 to 3.84 Å]. Si1, Si2, Si3, Si4, Si5 and Si6 have 4 O at 1.56 to 1.67 Å [SiO₄ tetrahedron, angles 100 to 118°]. O1, O6, O7, O9 and O11 have 2 Si at 1.65 to 1.66 Å (138 to 147° apart) and 2 K at 2.85 to 3.17 Å. O2, O4, O12, O13 and O15 have 1 Si at 1.57 Å and 4 K at 2.63 to 2.89 Å. O3 has 1 Si at 1.56 Å and 3 K (1 at 2.57, 1 at 2.60 and 1 at 2.70 Å). O5 has 2 Si at 1.63 and 1.64 Å (163° apart) and 2 K at 2.83 and 3.38 Å. O8 has 2 Si at 1.66 and 1.67 Å (133° apart) and 2 K at 2.82 and 3.17 Å. O10 and O14 have 2 Si at 1.65 to 1.66 Å (140 to 142° apart) and 3 K at 2.96 to 3.26 Å. The shortest Si–Si distance is 3.05 Å and K–Si 3.37 Å.", "Formation energy: −2.558 eV per atom, from bcc K (space group Im-3m), Si (space group Fd-3m) and O₂ molecules.", "Magnetism: no moments survive from a start with parallel spins.", "Band gap (MS2): 4.84 eV, direct, at Γ."]}, "run_times": {"this_calculation": ["The learned potential PET-MAD, first guess at the structure, which DFT may not use (54 atoms): 21 s on 4 vCPUs (AMD EPYC).", "VASP, MS2 single point, 2 runs (54 atoms): 7.5 min (9 k-points, spin-polarised, light settings) and 18 min (24 k-points) on 16 vCPUs.", "The learned potential PET-OMat, finite-difference Hessian to precondition DFT's relaxation (54 atoms): 22 s on 4 vCPUs (Intel Xeon).", "VASP, MS2 relaxation (54 atoms, 9 k-points, 5 steps): 18 min on 16 vCPUs (Intel Xeon).", "VASP, MS2 single point with band energies (54 atoms, 12 k-points, bands at 63 k-points): 46 min on 16 vCPUs (AMD EPYC).", "Together these used 24 vCPU-hours."]}}